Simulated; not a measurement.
{"formula": "TlRhMo2O8", "space_group": "P-3m1", "property": "electric field gradients and quadrupole couplings", "method": {"name": "r²SCAN", "program": "dft", "known_error": "In our tests on 74 crystals, 83 quadrupole couplings of various elements lay typically 10% from the measured ones, and within 25% four times in five, though small ones can be far off."}, "notes": ["The gradients are for atoms at rest. Vzz is the tensor's principal value of largest size. A coupling is the size of eQVzz/h, for the isotope's tabulated quadrupole moment Q (Stone, IAEA, INDC(NDS)-0833, 2021). A site's number counts its element's sites in the structure's order.", "Spin–orbit coupling is left out, which can move the gradients at and beside Tl. In our tests it moved some heavy elements' by next to nothing, and Bi's in Bi₂Se₃ by over half.", "We haven't compared a gradient at Tl with measurement, so the known error doesn't cover it.", "The remaining notes are on the crystal's structure and ground state.", "In our tests on compounds of Rh, Ir, Pd, Pt or Au with oxygen or a halogen, the gap in r²SCAN was typically 30 to 50% narrower than HSE06's, which may itself be too wide."], "structure": {"cell": {"a": 5.702, "c": 7.348}, "sites": [["Tl", "1a", 0, 0, 0], ["Rh", "1b", 0, 0, 0.5], ["Mo", "2d", "1/3", "2/3", 0.2661], ["O", "2d", "1/3", "2/3", 0.0315], ["O", "6i", 0.1617, 0.8383, 0.3399]], "relaxed_in": "r²SCAN", "starting_structure": "a calculated one from the Alexandria database"}, "values": {"sites": {"Tl": {"Vzz_1e21_V_per_m2": -9.47, "asymmetry": 0.0}, "Rh": {"Vzz_1e21_V_per_m2": -0.81, "asymmetry": 0.0}, "Mo": {"Vzz_1e21_V_per_m2": 0.92, "asymmetry": 0.0, "isotope": "95Mo", "quadrupole_coupling_size_MHz": 0.49, "highest_NQR_line_MHz": 0.147}, "O1": {"Vzz_1e21_V_per_m2": 1.56, "asymmetry": 0.0, "Vzz_axis": "along c (towards a neighbouring Mo)", "isotope": "17O", "quadrupole_coupling_size_MHz": 0.966, "highest_NQR_line_MHz": 0.29}, "O2": {"Vzz_1e21_V_per_m2": 7.28, "asymmetry": 0.23, "Vzz_axis": "towards a neighbouring Rh", "isotope": "17O", "quadrupole_coupling_size_MHz": 4.51, "highest_NQR_line_MHz": 1.34}}}, "ground_state": {"method": "r²SCAN", "program": "dft", "energy_above_hull_meV_per_atom": 19, "magnetic_order": "none"}, "notes_on_the_results": {"notes": ["By Löwdin's projections, O1's p orbital along the axis of Vzz holds 1.51 electrons, and the two across it 1.60 each on average; O2's p orbital along the axis of Vzz holds 1.49 electrons, and the two across it 1.68 each on average. These counts move charge from anions to cations, so they compare only between sites with like neighbours, and to about 0.03 electron. In our tests an imbalance of under 0.2 electron followed the gradient poorly."]}, "run_times": {"this_property": ["r²SCAN single point with electric field gradients (12 atoms, 240 k-points): 18 s on 4 vCPUs (Intel Xeon).", "r²SCAN single point (12 atoms, 240 k-points): 24 s on 4 vCPUs (Intel Xeon).", "Together these used 2.8 vCPU-minutes."]}}